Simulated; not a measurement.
{"formula": "CdZnTeSe", "space_group": "I2_12_12_1", "property": "electric field gradients and quadrupole couplings", "method": {"name": "r²SCAN+rVV10", "program": "dft", "known_error": "In our tests on 74 crystals, 83 quadrupole couplings of various elements lay typically 10% from the measured ones, and within 25% four times in five, though small ones can be far off."}, "notes": ["The gradients are for atoms at rest. Vzz is the tensor's principal value of largest size. A coupling is the size of eQVzz/h, for the isotope's tabulated quadrupole moment Q (Stone, IAEA, INDC(NDS)-0833, 2021).", "Spin–orbit coupling is left out, which can move the gradients at and beside Te. In our tests it moved some heavy elements' by next to nothing, and Bi's in Bi₂Se₃ by over half.", "The remaining notes are on the crystal's structure and ground state.", "Without spin–orbit coupling, a narrow gap in r²SCAN+rVV10 of a compound of Sb, Te, Hg or Tl can be too wide as well as too narrow.", "With spin–orbit coupling a gap in r²SCAN+rVV10 is usually too narrow, so it needn't be nearer the real one than the gap without."], "values": {"sites": {"Cd": {"Vzz_1e21_V_per_m2": 2.18, "asymmetry": 0.52}, "Zn": {"Vzz_1e21_V_per_m2": 0.66, "asymmetry": 0.38, "Vzz_axis": "at 90° to its shortest bond (to Se)", "isotope": "67Zn", "quadrupole_coupling_size_MHz": 1.95, "highest_NQR_line_MHz": 0.569}, "Te": {"Vzz_1e21_V_per_m2": 5.61, "asymmetry": 0.1}, "Se": {"Vzz_1e21_V_per_m2": -5.62, "asymmetry": 0.01}}}, "structure": {"cell": {"a": 6.113, "b": 6.133, "c": 11.994}, "sites": [["Cd", "4c", 0, 0.25, 0.1165], ["Zn", "4c", 0, 0.25, 0.6147], ["Te", "4a", 0.2758, 0, 0.25], ["Se", "4b", 0.25, 0.527, 0]], "relaxed_in": "r²SCAN+rVV10", "starting_structure": "a calculated one from the Open Quantum Materials Database"}, "ground_state": {"method": "r²SCAN+rVV10", "program": "dft", "energy_above_hull_meV_per_atom": 44, "magnetic_order": "none"}, "run_times": {"this_property": ["r²SCAN+rVV10 single point with electric field gradients (8 atoms, 200 k-points): 35 s on 4 vCPUs (AMD EPYC)."]}}